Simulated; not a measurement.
{"formula": "Ba3AgIn3", "space_group": "C2/m", "property": "Bader charges", "method": {"name": "r²SCAN, with Bader's analysis of the density", "program": "our DFT code", "known_error": "In our tests on over 100 crystals, our DFT code's and VASP's mean charges of an element differed by 0.01 e in the median, and by about 0.3 e at most, in perchlorates, where our DFT code's match a calculation with all the electrons."}, "notes": ["Sites are numbered by element in the order of the structure's list, and are given only where an element's atoms differ by 0.05 e or more.", "A Bader charge is not an oxidation state: in a salt it's usually smaller, and in an alloy it also counts how the atoms share the space.", "Our own script averages the atoms' charges, and gives any maximum of the density on a bond between two like atoms of a non-metal or metalloid to those atoms.", "Electrons between the atoms, as in an electride, count as an atom's unless the density has a maximum there."], "values": {"mean_charges_e": {"Ba": 1.15, "Ag": -0.74, "In": -0.9}, "charges_of_unlike_sites_e": {"Ba1": 1.13, "Ba2": 1.12, "Ba3": 1.2, "In1": -0.5, "In2": -1.03, "In3": -1.17}, "mean_basin_volumes_Å3": {"Ba": 33.2, "Ag": 31.0, "In": 41.9}}, "structure": {"cell": {"a": 12.067, "b": 5.291, "c": 17.013, "beta": 109.3}, "sites": [["Ba", "4i", 0.0249, 0, 0.2645], ["Ba", "4i", 0.1801, 0, 0.5744], ["Ba", "4i", 0.3419, 0, 0.8872], ["Ag", "4i", 0.352, 0, 0.1005], ["In", "4i", 0.0948, 0, 0.9591], ["In", "4i", 0.3224, 0, 0.2635], ["In", "4i", 0.4803, 0, 0.5813]], "relaxed_in": "r²SCAN", "starting_structure": "a calculated one from the Alexandria database"}, "ground_state": {"method": "r²SCAN", "program": "our DFT code", "energy_above_hull_meV_per_atom": 66, "magnetic_order": "none"}, "run_times": {"this_property": ["Our DFT code, r²SCAN single point with Bader charges (14 atoms, 200 k-points): 12 s on 16 vCPUs (AMD EPYC)."]}}